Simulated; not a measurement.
{"formula": "Nb3Te0.75Pt0.25", "space_group": "Pm-3n", "property": "random alloy", "of": {"alloy": "Nb3Te1-xPtx", "x": 0.25}, "method": {"name": "r²SCAN on a special quasirandom cell of 64 atoms, at 0 K and without the entropy of mixing", "program": "The DFT code, and icet 4.0 for the arrangement", "known_error": "We have no test on such alloys, and in our tests on eight alloys of two metals, the mixing energy missed the measured or fitted one by 17 meV per atom on average, and by 48 in Cu–Au."}, "notes": ["Neither end member was found to have moments, and the cell was calculated without spin.", "The cell holds only 4 Pt atoms, so it is a rough stand-in for a random alloy.", "The distances are means over each shared site's 12 nearest atoms."], "structure": {"cell": {"a": 5.247}, "sites": [["Nb", "6c", 0.25, 0, 0.5], [{"Te": 0.75, "Pt": 0.25}, "2a", 0, 0, 0]], "relaxed_in": "r²SCAN", "starting_structure": "one between the relaxed Nb3Te and Nb3Pt, both begun in the structure of Nb3Te, which is a measured one from the Crystallography Open Database"}, "values": {"mixing_energy_meV_per_atom": 15.1, "interaction_parameter_eV_per_shared_site": 0.322, "formation_energy_eV_per_atom": -0.272, "density_g_per_cm3": 9.73, "volume_Å3_per_atom": 18.06, "volume_above_vegards_law_percent": 0.1, "mean_nearest_neighbour_distances_Å": {"Nb–Te": 2.94, "Nb–Pt": 2.91}}, "ground_state": {"method": "r²SCAN", "program": "dft", "energy_above_hull_meV_per_atom": 48}, "notes_on_the_results": {"notes": ["Among measured and predicted phases the hull is of Nb7Pt (F4_132), Nb5Te4 (I4/m) and Nb, and lies 33 meV per atom below the end members in this structure, from which the mixing energy is taken.", "The mixing energy takes the end members on the cell's own k-points, and would be 14.7 meV per atom with them on their usual meshes. In our tests on small cells of metals, the k-points left errors of up to 4 meV per atom in the mixing energy.", "The structure is the supercell's average, in Nb3Te's symmetry, and the atoms lie up to 0.07 Å from its sites. A learned potential took the relaxation's first steps, and DFT finished it.", "The formation energy is relative to bcc Nb, trigonal Te and fcc Pt."]}, "run_times": {"this_property": ["The learned potential PET-MAD, first guess at the structure, which DFT may not use, 2 runs (8 atoms): 11 s each on 4 vCPUs (Intel Xeon).", "r²SCAN single point, 5 runs (8 atoms): from 5 s (686 k-points) to 8 s (256 k-points, spin-polarised, light settings) on 4 vCPUs (AMD EPYC), summing to 32 s.", "r²SCAN relaxation (8 atoms, 256 k-points, 4 steps): 5 s on 4 vCPUs (AMD EPYC).", "r²SCAN single point with band energies (8 atoms, 500 k-points, bands at 78 k-points): 9 s on 4 vCPUs (AMD EPYC).", "r²SCAN single point with density of states (8 atoms, 128 k-points, 1,024-point k-mesh for the density of states): 9 s on 4 vCPUs (AMD EPYC).", "r²SCAN+SOC single point with density of states (8 atoms, 128 k-points, 1,024-point k-mesh for the density of states): 8 s on 16 vCPUs (AMD EPYC).", "r²SCAN single point, 15 runs: from 5 s (8 atoms, 256 k-points, light settings) to 2.0 min (8 atoms, 768 k-points) on 4 vCPUs, summing to 5.8 min.", "r²SCAN single point, 4 runs: from 16 s (16 atoms, 128 k-points, spin-polarised, light settings) to 4.6 min (64 atoms, 96 k-points) on 16 vCPUs (Intel Xeon), summing to 5.5 min.", "r²SCAN relaxation (8 atoms, 7×7×7 k-mesh, 3 steps): 12 s on 4 vCPUs (Intel Xeon).", "r²SCAN relaxation (64 atoms, 45 k-points, 5 steps): 4.0 min on 16 vCPUs (Intel Xeon).", "r²SCAN single point with band energies (8 atoms, 500 k-points, bands at 78 k-points): 17 s on 4 vCPUs (Intel Xeon).", "The learned potential PET-MAD, relaxations of the shaken end members, with the choice of their supercell (64 atoms): 24 s on 4 vCPUs (AMD EPYC).", "icet and the learned potential PET-MAD, search for a special quasirandom structure, and its relaxation to start DFT from (64 atoms): 29 s on 4 vCPUs (AMD EPYC).", "Together these used 3.1 vCPU-hours.", "Of these, the runs added for a random alloy's supercell (methods run: a learned potential, r²SCAN) used 3.1 vCPU-hours.", "A calculation may also rest on runs that weren't added for it.", "Its runs, timed or not, include those on its pure end members."]}}